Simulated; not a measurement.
{"formula": "CuScO2", "space_group": "R-3m", "property": "orbital make-up of the electronic states", "method": {"name": "r²SCAN, with Löwdin's projections of the states", "program": "our DFT code", "known_error": "In our tests on 61 crystals, our DFT code and VASP agreed within 0.05 eV on a centre and 1 point on a share nine times in ten, but another choice of orbitals often changes a share by 10 to 60% of itself, and typically moves a centre by 0.1 eV, or by 0.3 for an early metal's d and 0.7 for a metal's p."}, "notes": ["Our DFT code projects the states on free atoms' orbitals, made orthogonal by Löwdin's method, and our own script averages over energy, so counts and shares are approximate.", "A shell's centre is the mean energy of the middle 80% of its filled states, over all its element's atoms, and its marks are the means around their 10% and 90% points. Its count includes its share of the bonds, so a formally empty shell has one too.", "What a shell has below the lowest energy that is counted, as in the 2s bands of N, O and F, is left out, so its count can be short.", "Energies are from the valence-band top, and states are counted down to −12 eV. A shell may have gaps between its marks, so its centre is a mean and needn't be a level. Weight in a distant band can pull a mark far out, and the centre too.", "The shares of the highest filled and the lowest empty state are means over any states that are degenerate with them. Those within 0.3 eV can differ, since a flatter band nearby can outweigh that state.", "The rest of the states lies in shells that aren't named, such as most elements' outer s, or in no orbital, as between the atoms. Most metals' empty p shells aren't projected on, so their neighbours' counts and shares take in part of that weight.", "The d shell of Sc is wide enough to take in part of the neighbours' states, so its weight in the filled states can be too high.", "The remaining notes are on the crystal's structure and ground state.", "r²SCAN binds monovalent Cu in oxides too weakly against divalent Cu and the metal, by about 0.1 eV for each Cu atom in our test against measurement. So it makes Cu₂O unstable against CuO and Cu, though the real one is stable.", "r²SCAN puts Cu's and Ag's filled d levels too high, so such a compound's gap is typically 0.8 to 1.5 eV too narrow, and can close."], "structure": {"cell": {"a": 3.216, "c": 17.031}, "sites": [["Cu", "3a", 0, 0, 0], ["Sc", "3b", 0, 0, 0.5], ["O", "6c", 0, 0, 0.107]], "relaxed_in": "r²SCAN", "starting_structure": "a measured one from the Crystallography Open Database"}, "values": {"filled_shells": {"Cu 3d": {"electrons_per_atom": 9.6, "centre_eV": -1.26, "lower_mark_eV": -3.5, "upper_mark_eV": -0.5}, "Sc 3d": {"electrons_per_atom": 1.2, "centre_eV": -4.35, "lower_mark_eV": -5.9, "upper_mark_eV": -1.3}, "O 2p": {"electrons_per_atom": 5.1, "centre_eV": -4.22, "lower_mark_eV": -5.7, "upper_mark_eV": -2.1}}, "shares_within_0.3_eV_of_the_valence_band_top_percent": {"Cu 3d": 72, "O 2p": 12, "Sc 3d": 2, "the rest": 14}, "shares_within_0.3_eV_of_the_conduction_band_bottom_percent": {"Sc 3d": 57, "O 2p": 6, "Cu 3d": 3, "the rest": 34}, "shares_of_the_highest_filled_state_percent": {"Cu 3d": 73, "O 2p": 14, "the rest": 14}, "shares_of_the_lowest_empty_state_percent": {"Sc 3d": 63, "O 2p": 5, "the rest": 32}}, "ground_state": {"method": "r²SCAN", "program": "our DFT code", "energy_above_hull_meV_per_atom": 12, "magnetic_order": "none"}, "run_times": {"this_property": ["Our DFT code, r²SCAN single point with density of states (4 atoms, 9×9×9 k-mesh, 20×20×20 k-mesh for the density of states): 9 s on 4 vCPUs (AMD EPYC)."]}}